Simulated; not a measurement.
{"formula": "CaSn2P2", "space_group": "P6_3/mmc", "property": "refractive index and optical absorption", "method": {"name": "r²SCAN+rVV10 by independent particles, moved to HSE06's gap, without excitons, local fields, phonons or spin–orbit coupling", "program": "dft", "known_error": "In our tests on 54 crystals with direct gaps over 1.2 eV, it missed the refractive index measured below the gap by 3% on average, while Abbe numbers were about a quarter too high, and absorption near the edge was often only half the measured."}, "notes": ["Local fields would lower the index and the absorption most for light polarised perpendicular to its layers. In our tests on four layered semiconductors, that index less the one within the layers was 0.2 to 0.6 too high, so a large birefringence may be half the real one, and a small one many times too small or of the wrong sign."], "caution": "Some of these results are doubtful; see the notes after them.", "values": {"refractive_index_at_long_wavelengths": 3.12, "electronic_permittivity": 9.76, "refractive_index_at_589_nm": 3.82, "refractive_index_at_589_nm_by_polarisation": {"across c": 3.94, "along c": 3.57}, "birefringence_at_long_wavelengths": 0.266, "birefringence_at_589_nm": 0.365, "abbe_number": null, "onset_of_direct_absorption_at_1_per_μm_eV": 1.86, "onset_above_band_gap_eV": 1.07, "onset_of_direct_absorption_at_10_per_μm_eV": 2.36, "direct_absorption_at_589_nm_per_μm": 2.4, "efficiency_of_an_ideal_solar_cell_0.5_μm_thick_by_direct_absorption_percent": 8.4}, "structure": {"cell": {"a": 3.918, "c": 21.569}, "sites": [["Ca", "2a", 0, 0, 0], ["Sn", "4f", "1/3", "2/3", 0.1502], ["P", "4f", "1/3", "2/3", 0.5846]], "relaxed_in": "r²SCAN+rVV10", "starting_structure": "a calculated one, made by putting other elements into a structure from the Materials Project or the Crystallography Open Database and relaxing it with the learned potential PET-OMat"}, "ground_state": {"method": "r²SCAN+rVV10", "program": "dft", "energy_above_hull_meV_per_atom": 58, "magnetic_order": "none"}, "notes_on_the_results": {"notes": ["Every transition is moved up by 0.20 eV, which makes the least direct gap 1.62 eV, as in HSE06. The band gap in HSE06 is 0.79 eV, and without phonons nothing is absorbed between the two.", "The transition across r²SCAN+rVV10's least direct gap, at Γ, is allowed: its Kane energy 2|p|²/m is 1.64 eV, as a mean over polarisations (0.00 across c and 4.9 along c).", "Some polarisation reaches 1 per μm at 1.72 eV, and at 2.14 eV all of them do, a spread of 0.42 eV. By axis, it is first reached at 2.14 eV across c and 1.72 eV along c.", "Up to 9 eV, the mean ε₂, smoothed, has a peak of 22 at 4.0 eV.", "Light of 589 nm lies above the direct gap, so the index there is the real part of a complex one, which we haven't tested and which can change fast with the wavelength. The mean index rises by 0.2714 from 656 to 486 nm, for an Abbe number of 10.4, which doesn't count, since the crystal absorbs at or near those wavelengths.", "Sunlight (AM1.5G) offers 55.1 mA/cm² above the band gap of 0.79 eV, of which a film 500 nm thick on a mirror, with no reflection at its front, absorbs 18.9 by direct transitions. With only the radiative loss of a perfect absorber with that gap, a film's efficiency would be 8.4%. With so indirect a gap a real film also absorbs with a phonon's help, as silicon does, and could be far more efficient.", "The onsets share the error of HSE06's gap. In our tests on 27 semiconductors to which it gave under 1 eV, HSE06 missed the measured gap by 0.2 eV on average.", "The remaining notes are on the crystal's structure and ground state.", "The crystal lies 58 meV per atom above another structure of this formula, one from Alexandria in space group R-3m.", "At its size, the gap in r²SCAN+rVV10 is typically 20 to 40% too narrow, by our tests, and can be under half the real one."]}, "run_times": {"this_property": ["HSE06 single point with band energies (10 atoms, 98 k-points, bands at 6 k-points): 29 s on 16 vCPUs (AMD EPYC).", "r²SCAN+rVV10 single point with independent-particle optics, 2 runs (10 atoms, 162 k-points): 22 s (1 k-point for the optics, 27 empty bands) and 5.6 min (62 empty bands) on 4 vCPUs (AMD EPYC).", "Together these used 31 vCPU-minutes."]}}